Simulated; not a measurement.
{"formula": "SrAu4In5", "space_group": "C2/m", "property": "optical response and colour of a metal", "method": {"name": "r²SCAN", "program": "dft", "known_error": "In our tests on 21 metals, its reflectance near 633 nm missed the measured one by 4 percentage points in the median, but by 19 to 28 in copper, TiN and AuAl₂, and in an earlier test by 38 in VN."}, "notes": ["The spectrum is that of independent particles, without local fields or spin–orbit coupling. The free electrons' damping isn't calculated, but taken as 0.1 eV. The transitions between bands are smeared by 0.1 eV, and their lifetimes, which would smooth peaks and dips, are left out.", "A reflectance is a flat surface's at normal incidence, and the colour is that of its mirror reflection in daylight. They and ε are means over polarisations. The film is free-standing and has that mean ε, and the sunlight is AM1.5G. The sphere is far smaller than the wavelength, and a value for a range is a mean over photon energy.", "r²SCAN puts the filled d bands of Au too high, so any transitions from them begin too low, in a true metal by some tenths of an eV.", "The lowest plasmon is taken as the first energy at which ε₁ rises through zero with an ε₂ under 2, or under 5 if that zero is sharp. The strongest peak of energy loss can lie far higher. Over 8 eV ε₁ often grazes zero, so the plasmon can be many eV wide, and another zero could have counted. Its energy hasn't been tested against measurement."], "values": {"unscreened_plasma_energy_of_free_electrons_eV": 4.54, "least_unscreened_plasma_energy_over_polarisations_eV": 3.27, "polarisation_of_plasmon_and_onset": "in the direction in which the crystal conducts best", "lowest_plasmon_eV": 10.33, "interband_onset_eV": null, "reflectance_percent": {"450 nm": 64, "550 nm": 69, "633 nm": 67, "650 nm": 67}, "permittivity_at_633_nm": {"ε1": -12, "ε2": 22}, "interband_ε2": {"0.5 eV": 73, "0.75 eV": 59, "1 eV": 44, "1.25 eV": 36, "1.5 eV": 32, "2 eV": 22, "3 eV": 8.8, "5 eV": 3.8}, "plasmonic_quality_−ε1/ε2_at_633_nm": 0.53, "colour_CIELAB": {"L*": 86, "a*": -2, "b*": 3, "C*": 4}, "sunlight_absorbed_by_an_opaque_piece_percent": 31, "daylight_through_a_10_nm_film_percent": 22, "width_of_hyperbolic_range_eV": 0.0, "absorption_of_a_small_sphere_in_water_um2_per_um3": {"400 to 700 nm": 17, "700 to 1350 nm": 3.9}, "mean_interband_ε2_from_800_to_2500_nm": 47}, "structure": {"cell": {"a": 14.601, "b": 4.631, "c": 8.031, "beta": 112.36}, "sites": [["Sr", "2a", 0, 0, 0], ["Au", "4i", 0.2344, 0, 0.2453], ["Au", "4i", 0.4718, 0, 0.2953], ["In", "2c", 0, 0, 0.5], ["In", "4i", 0.3128, 0, 0.979], ["In", "4i", 0.3267, 0, 0.6125]], "relaxed_in": "r²SCAN", "starting_structure": "a calculated one from the Alexandria database"}, "ground_state": {"method": "r²SCAN", "program": "dft", "energy_above_hull_meV_per_atom": 88, "magnetic_order": "none"}, "notes_on_the_results": {"notes": ["The free electrons' plasma energy is 4.54 eV (5.2 along b, 4.9 nearly perpendicular to the ab plane and 3.3 at 4° from a). The plasmon is given for light polarised in the direction in which the crystal conducts best. With the transitions between bands, the lowest plasmon lies at 10.33 eV, where that polarisation's ε₁ rises through zero and ε₂, with the free electrons' part, is 1.0.", "For light polarised in the direction in which the crystal conducts best, the ε₂ of the transitions between bands is already over 1 at 0.3 eV, the lowest energy that is looked at, so no onset is given. A clear window, in which it stays under 1 just above the plasmon, is looked for only where the plasmon lies under 5 eV.", "At 633 nm, depending on the polarisation, the reflectance runs from 66 to 68%, a contrast of 2 points.", "The absorption of a small sphere of it in water has no strong, clear peak between 0.5 and 5 eV, but rises to 133 μm² per μm³ by 5 eV. The sphere's plasmon needs ε₁ near −3.5 and a small ε₂.", "From 0.58 eV to 0.66 eV, ε₁ is negative for one polarisation and positive for another. But to count as hyperbolic it has to be larger in size than ε₂ in both, and no such range is 0.05 eV wide. Within that stretch it comes nearest at 0.61 eV, where ε is −59 + 93i nearly perpendicular to the ab plane and 1.4 + 65i at 4° from a."]}, "run_times": {"this_property": ["r²SCAN single point with independent-particle optics (10 atoms, 270 k-points, 152 bands, k·p interpolation between the k-points): 81 s on 16 vCPUs (Intel Xeon)."]}}